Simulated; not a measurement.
{"formula": "CsRb4K3I8", "space_group": "R-3m", "property": "lattice thermal conductivity", "of": {"temperature_K": 300}, "method": {"name": "the phonons' Boltzmann equation with three-phonon, four-phonon and isotope scattering, and wave-like tunnelling between branches, on forces from r²SCAN+rVV10", "program": "The DFT code, phono3py 4.13 and FourPhonon 1.3, with our own scripts for the force constants", "known_error": "In our tests near 300 K, some in PBEsol, crystals that were too anharmonic for this method or had imaginary modes came out at 0.3 to 4 times the measured value."}, "notes": ["Cs and Rb are ordered here on sites with like surroundings, over which a real sample may mix them at random. The conductivity is the ordered model's. Scattering by disorder is left out, so the disordered alloy's may be several times lower, above all where it mixes unlike masses.", "An element's sites are numbered in the order in which the structure lists them.", "Wavevectors q are in the reciprocal axes of the conventional cell.", "The values leave out spin–orbit coupling.", "The remaining notes are on the crystal's structure and ground state.", "The gap of a halide in r²SCAN+rVV10 is typically 25 to 35% too narrow, by our tests.", "With spin–orbit coupling a gap in r²SCAN+rVV10 is usually too narrow, so it needn't be nearer the real one than the gap without."], "caution": "Some of these results are doubtful; see the notes after them.", "values": {"conductivity_W_per_m_K": null}, "structure": {"cell": {"a": 10.259, "c": 25.094}, "sites": [["Cs", "3a", 0, 0, 0], ["Rb", "3b", 0, 0, 0.5], ["Rb", "9d", 0.5, 0, 0.5], ["K", "9e", 0.5, 0, 0], ["I", "6c", 0, 0, 0.2538], ["I", "18h", 0.1606, 0.8394, 0.5844]], "relaxed_in": "r²SCAN+rVV10", "starting_structure": "a calculated one from the Alexandria database"}, "ground_state": {"method": "r²SCAN+rVV10", "program": "dft", "energy_above_hull_meV_per_atom": 13, "magnetic_order": "none"}, "notes_on_the_results": {"notes": ["The conductivity isn't settled, since in displacements as large as thermal motion's at 300 K the cubic forces are 34.9% of the harmonic ones, and we trust force constants of the lattice at rest only up to 30%. Its phonons' widths are on average 5.4% of their frequencies. The fitted force constants give no imaginary phonon.", "The solution itself came to 1.26 W/(m K), as a mean over directions. That and the figures below may be far off, and count as no values. In our tests, crystals that were too anharmonic mostly came out at 0.4 to 0.9 times their measured conductivities, but CuI at 4 times. The force constants were fitted to the forces in 84 randomly displaced supercells, with Born charges found by perturbation theory with r²SCAN.", "By direction, the solution came to 1.21 W/(m K) in the plane of a and b, and 1.36 along c.", "The heat capacity is 0.86 MJ/(m³ K). In displacements as large as classical thermal motion's, the cubic forces are 35% of the harmonic ones. The strongest bonds set that figure, which says little of a loosely held atom. Over all the modes, most of which carry little heat, the phonons' widths are on average 5.4% of their frequencies, and would be 2.7% without four-phonon scattering. Four-phonon collisions make 21% of the scattering of those that carry the heat.", "Half of the heat is carried by phonons below 27 cm⁻¹, and nine tenths below 53, in a spectrum that reaches 124. Half is carried by free paths of over 13 nm, in modes that hold 5.1% of the heat capacity. Half is carried by phonons that are faster than 1.4 km/s, and half by those that live longer than 8.0 ps. These medians follow whichever modes still carry the heat, so more scattering can raise them.", "By frequency, in steps of 10 cm⁻¹ from zero, the shares of the heat are 9, 19, 32, 20, 7, 7 and 4%, with 2% above 70. By branch, counted from the lowest at each wavevector, the first 6 carry 20, 15, 12, 8, 6 and 5%, and the other 42 together 33%.", "These are the 8 modes with the largest shares of the heat on this mesh of 441 wavevectors, each with its number of equivalent wavevectors, its frequency, speed and lifetime, and their joint share: branch 1 at q = (0, 1/7, 1/3), ×6, 6 cm⁻¹, 0.97 km/s, 160 ps, 1.7%; branch 3 at q = (0, 0, 1/3), ×2, 10 cm⁻¹, 2.2 km/s, 77 ps, 1.4%; branch 2 at q = (0, 1/7, 1/3), ×6, 7 cm⁻¹, 0.92 km/s, 140 ps, 1.3%; branch 1 at q = (1/7, 1/7, 0), ×6, 9 cm⁻¹, 0.91 km/s, 140 ps, 1.1%; branch 2 at q = (1/7, 0, 0), ×6, 8 cm⁻¹, 2.0 km/s, 17 ps, 1.0%; branch 2 at q = (1/7, 2/7, 2/3), ×12, 18 cm⁻¹, 1.9 km/s, 18 ps, 1.0%; branch 2 at q = (1/7, 1/7, 1/3), ×12, 15 cm⁻¹, 2.4 km/s, 9.1 ps, 0.9%; branch 1 at q = (1/7, 0, 1/3), ×6, 8 cm⁻¹, 2.0 km/s, 20 ps, 0.9%. The modes nearest Γ also stand for the longer waves that the mesh misses, so their shares, and those of the lowest frequencies, depend on the mesh. The four-phonon rates are sampled at random, so the lifetime and share of a mode that is scattered mostly that way can be far off.", "It would be 26% higher without four-phonon scattering, the same with one isotope of each element, and 1% lower by relaxation times, which treat every collision as resisting the flow. Tunnelling between modes gives 18% of it, or 0.23 W/(m K), which is left out of the shares of the heat above. Our own correction for the longest sound waves, which phono3py's mesh samples poorly, gives 4% of the conductivity. In grains of 100 nm, whose walls scatter every phonon, it is 1.10 W/(m K), or 87% as much. That includes 0.22 W/(m K) of tunnelling, which was calculated again with the walls' scattering added to the modes' widths. Of the heat in those grains, tunnelling aside, half is carried below 28 cm⁻¹ and nine tenths below 54, and the lowest three branches carry 43%. With tunnelling, the conductivity within such a grain is 1.08 W/(m K) along a, 1.08 along b and 1.15 along c. Tunnelling isn't calculated again for the mean values without four-phonon scattering and with one isotope of each element, but is held at 0.23 W/(m K).", "By the fitted force constants, the lowest optical mode at Γ is 22 cm⁻¹, with 59% of its kinetic energy on I (33% on I2 and 26% on I1), 19% on Cs and 19% on Rb; and the lowest mode of the waves that double the cell, at q = (0, 1/2, 1), is 17 cm⁻¹, with 57% of its kinetic energy on I (57% on I2), 20% on Cs and 19% on Rb (12% on Rb1). Under 40 cm⁻¹ the fit can be off by tens of cm⁻¹, and can hide a weak instability. A mode can be low because its atoms are heavy, so these shares needn't show which atom is held most loosely.", "At 300 K its phonons are strongly damped. Heat then also shifts their frequencies, which is left out, and can change the value by a third or more. This cell is nearly made up of copies of a smaller one, whose branches it folds together, so tunnelling's share isn't settled. In our test, on structures that a learned potential relaxed and with its forces, practically pure MgO, Si and AlN in cells of 16 to 64 atoms got 11 to 25% less conductivity than in their own cells, and up to 22% of it counted as tunnelling, against under 1%.", "A separate calculation of its harmonic spectrum, by frozen waves, found no imaginary mode at its own wavevectors."]}, "run_times": {"this_property": ["Drawing of randomly displaced supercells: 1 s on 4 vCPUs (Intel Xeon).", "r²SCAN+rVV10 single point, 88 runs: from 11 s (48 atoms, 2 k-points) to 8.7 min (48 atoms, 4 k-points) on 16 vCPUs (Intel Xeon), summing to 51 min.", "r²SCAN DFPT permittivity and Born charges with their ground state (16 atoms, 16 k-points, further k-points of its own for the field's response): 63 s on 16 vCPUs (Intel Xeon).", "phono3py and FourPhonon, phonon Boltzmann transport with three-phonon scattering and randomly sampled four-phonon processes, after a fit of force constants to given forces (16 atoms, 441 three-phonon q-points): 1.9 min on 16 vCPUs (AMD EPYC).", "Together these used 15 vCPU-hours."]}}